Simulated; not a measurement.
{"material": "R-3c Ni₃C(01-12) on P6/mmm ScB₂(10-11)", "family": "joints between two conductors", "design": {"substrate": "ScB2", "film": "Ni3C", "fit": 1}, "method": "One abrupt interface between two stoichiometric slabs in vacuum, at 0 K, with the film strained to the substrate. Indices are on the axes of each space group's standard setting. Each crystal was relaxed beforehand in r²SCAN+rVV10 in VASP. The learned potential PET-MAD ranked its faces and endings, and with D3 chose the arrangement, and but for magnetic metals and some other magnets set the film's thinning and inner displacements and each slab's far face, which DFT holds as they are. r²SCAN+rVV10 in our DFT code (PAW, 480 eV, dipole correction) relaxed up to 6 Å on each side of the interface, and the same atoms of each slab alone, for up to three pairs of endings. The values are those of the pair with the highest work of separation less the cost of its two cuts, which is the potential's less what the bare slabs gain in DFT.", "check_against_measurements": {"summary": "The works were compared with published values for 30 pairs. The 6 pairs of solid elements, whose values rest on estimated surface energies, were 0.27 J/m² off (root mean square), but the 24 of a metal on a carbide, nitride or boride, mostly measured as liquid drops and then raised by 28% (the median by which the solid metals' calculated surface energies exceed their liquids' measured surface tensions), were 1.3 J/m² too high on average, and their differences hardly beat predicting none (1.15 against 1.26 J/m²). The work functions of 41 faces, nearly all of elements, were 0.31 eV off, and 0.11 eV too low on average. Works between other compounds, and the distance, are unchecked. About a fifth of the library was added after this comparison: most of its magnets, ordered alloys and semimetals, every crystal of over 24 atoms, and those with Pr, Nd or a noble gas.", "properties": {"work of separation": {"bar": "missed, with an error in a change of 1.18 J/m², against a bar of 0.45 and 1.44 for predicting no change", "least_change_taken_as_resolved": "1.45 J/m²"}, "contact potential": {"bar": "missed, with an error in a change of 0.41 eV, against a bar of 0.30 and 0.82 for predicting no change", "least_change_taken_as_resolved": "0.45 eV"}}}, "warnings": ["Nothing tests how far the two crystals would react in time, or whether this interface could be grown. Other faces, endings or oxygen contents can give very different values."], "caution": "Some of these results are doubtful; see the notes after them.", "substrate": {"formula": "ScB2", "space_group": "P6/mmm", "lattice_lengths_A": [3.143, 3.143, 3.53], "face": "(10-11)", "cells_in_the_ending": 1, "outer_planes_before_relaxing": "B, Sc at 0.4 Å, B at 0.7 Å, B at 2.2 Å", "on_the_relaxed_bare_face": "each element's outermost atom lies at a depth of 0.0 Å for B and 0.1 Å for Sc", "bare_work_function_eV": 3.84}, "film": {"formula": "Ni3C", "space_group": "R-3c", "lattice_lengths_A": [4.548, 4.548, 12.779], "face": "(01-12)", "cells_in_the_ending": 1, "outer_planes_before_relaxing": "Ni₂, Ni₂ at 1.1 Å, C₂ at 1.7 Å, Ni₂ at 2.3 Å", "on_the_relaxed_bare_face": "each element's outermost atom lies at a depth of 0.0 Å for Ni and 1.5 Å for C", "note": "The lattice lengths are the unstrained crystal's, and the bare levels the strained film's.", "bare_work_function_eV": 4.59}, "fit": "3 cells of Ni₃C(01-12) on 5 of ScB₂(10-11), with [2-1-10] along [2-1-1-3], in 70.1 Å² and 186 atoms; the film is strained by +4.4% and −1.7% in the plane and −0.9% along its normal", "values": {"work_of_separation_J_per_m2": 4.26, "shortest_distance_across_A": 1.97, "contact_potential_eV": 0.74}, "standard_errors": {}, "definitions": {"work_of_separation_J_per_m2": "The energy to part the interface into two relaxed slabs, with the film still strained.", "shortest_distance_across_A": "The shortest distance between an atom of the substrate and one of the film.", "contact_potential_eV": "The film's work function less the substrate's, on the bare faces that join."}, "search": ["the learned potential PET-MAD, with D3's dispersion, relaxed 32 placings of 2 pairs of endings, and has a work of separation of 4.59 J/m² for this one", "ScB₂ ends, before relaxing and in one cell of its face, in B, Sc at 0.4 Å, B at 0.7 Å, B at 2.2 Å", "Ni₃C ends, before relaxing and in one cell of its face, in Ni₂, Ni₂ at 1.1 Å, C₂ at 1.7 Å, Ni₂ at 2.3 Å"], "other_endings": ["in the same DFT with Ni₃C ending in Ni₂, C₂ at 0.6 Å, Ni₂ at 1.2 Å, Ni₂ at 2.3 Å, which ranks 0.88 J/m² behind: contact potential +1.11 eV and work of separation 3.38 J/m², with a bare work function of 4.95 eV for Ni₃C and C–B nearest across (its joined cell's furthest atom, of Ni, moved 1.26 Å; less sure, for a rearranged joined cell)"], "bonding": "shortest distance across 1.97 Å (Ni–B, the film's atom first); contacts within 1.17 times their covalent radii and 0.7 Å of both atoms' shortest: Ni–B 25.7 per nm² at 1.97–2.38 Å, C–Sc 1.4 per nm² at 2.55 Å, Ni–Sc 18.6 per nm² at 2.57–3.18 Å", "structure": {"cell_A": [[1.572, 4.457, 0.0], [-14.145, 4.457, 0.0], [0.0, 0.0, 38.4]], "symbols": "B Sc B B Sc B B Sc B B Sc B B Sc B B Sc B B Sc B B Sc B B Sc B B Sc B B Sc B B Sc B B Sc B B Sc B B Sc B B Sc B B Sc B B Sc B B Sc B B Sc B B Sc B B Sc B B Sc B B Sc B B Sc B B Sc B B Sc B B Sc B B Sc B B Sc B Ni Ni C C Ni Ni Ni Ni Ni Ni C C Ni Ni Ni Ni Ni Ni C C Ni Ni Ni Ni Ni Ni C C Ni Ni Ni Ni Ni Ni C C Ni Ni Ni Ni Ni Ni C C Ni Ni Ni Ni Ni Ni C C Ni Ni Ni Ni Ni Ni C C Ni Ni Ni Ni Ni Ni C C Ni Ni Ni Ni Ni Ni C C Ni Ni Ni Ni Ni Ni C C Ni Ni Ni Ni Ni Ni C C Ni Ni Ni Ni", "substrate_atoms": 90, "positions_from_the_learned_potential_A": [[-11.0, 6.99, 6.96], [-9.43, 5.09, 7.05], [-9.43, 7.56, 7.42], [-11.0, 4.27, 8.89], [-11.0, 6.76, 9.31], [-9.43, 4.8, 9.59], [-9.43, 5.89, 11.05], [-11.0, 3.94, 11.4], [-11.0, 6.43, 11.76], [-11.0, 7.54, 13.2], [-9.43, 5.58, 13.54], [-11.0, 3.63, 13.89], [-11.01, 4.73, 15.31], [-11.02, 7.24, 15.66], [-9.43, 5.27, 16.02], [-9.43, 6.4, 17.34], [-11.02, 4.46, 17.86], [-11.05, 6.94, 18.07], [-7.86, 6.99, 6.96], [-6.29, 5.09, 7.05], [-7.85, 3.1, 7.42], [-7.86, 4.27, 8.89], [-7.86, 6.76, 9.31], [-6.29, 4.8, 9.59], [-6.29, 5.89, 11.05], [-7.86, 3.94, 11.4], [-7.86, 6.43, 11.76], [-9.43, 3.08, 13.2], [-6.28, 5.58, 13.55], [-7.85, 3.63, 13.9], [-7.85, 4.74, 15.33], [-7.84, 7.24, 15.67], [-6.27, 5.28, 16.05], [-6.27, 6.41, 17.41], [-7.82, 4.47, 17.92], [-7.84, 6.93, 18.11], [-6.28, 2.53, 6.96], [-3.14, 5.09, 7.05], [-4.71, 3.1, 7.42], [-4.71, 4.27, 8.89], [-6.29, 2.3, 9.31], [-3.14, 4.8, 9.59], [-3.14, 5.89, 11.05], [-4.72, 3.94, 11.4], [-4.71, 6.43, 11.76], [-6.29, 3.08, 13.2], [-3.14, 5.59, 13.56], [-4.71, 3.63, 13.92], [-4.7, 4.74, 15.35], [-6.27, 2.8, 15.71], [-3.13, 5.28, 16.06], [-4.7, 1.95, 17.44], [-4.68, 4.46, 17.95], [-6.24, 2.49, 18.16], [0.0, 2.53, 6.96], [-12.57, 5.09, 7.05], [-12.57, 7.56, 7.42], [-12.57, 8.73, 8.89], [0.0, 2.3, 9.31], [-12.57, 4.8, 9.59], [-12.57, 5.89, 11.05], [-12.57, 8.4, 11.4], [0.0, 1.98, 11.76], [-0.0, 3.08, 13.2], [-12.58, 5.58, 13.54], [-12.59, 8.09, 13.9], [-0.01, 0.28, 15.31], [-0.02, 2.78, 15.71], [-12.59, 5.27, 16.02], [-12.59, 6.38, 17.42], [1.53, 4.46, 17.78], [-0.01, 2.48, 18.16], [-3.14, 2.53, 6.96], [-1.57, 0.63, 7.05], [-1.57, 3.1, 7.42], [-1.57, 4.27, 8.89], [-3.14, 2.3, 9.31], [-0.0, 4.8, 9.59], [-1.57, 1.43, 11.05], [-1.57, 3.94, 11.4], [-3.14, 1.98, 11.76], [-3.14, 3.08, 13.2], [-1.58, 1.13, 13.56], [-1.58, 3.63, 13.92], [-1.58, 4.74, 15.35], [-3.14, 2.8, 15.74], [-1.6, 0.82, 16.06], [-1.59, 1.95, 17.5], [-1.58, 4.46, 17.98], [-3.12, 2.48, 18.27], [-4.18, 3.5, 31.42], [-6.24, 5.01, 31.44], [-7.54, 6.24, 31.14], [-5.99, 3.23, 31.14], [-7.76, 2.96, 30.62], [-4.09, 5.96, 30.6], [-5.52, 3.9, 29.4], [-7.6, 5.41, 29.41], [-5.32, 6.31, 28.34], [-8.97, 3.36, 28.36], [-5.54, 3.07, 27.76], [-7.1, 6.06, 27.76], [-4.18, 4.3, 27.21], [-6.81, 4.3, 27.18], [-6.61, 6.74, 26.12], [-5.59, 2.23, 26.11], [-8.04, 4.69, 25.01], [-5.4, 4.69, 25.04], [-6.67, 5.89, 24.45], [-5.09, 2.92, 24.44], [-6.87, 2.64, 23.91], [-7.94, 7.12, 23.91], [-4.56, 3.53, 22.73], [-6.65, 4.97, 22.84], [-4.43, 5.87, 21.6], [-8.1, 2.9, 21.79], [-4.64, 2.7, 21.08], [-6.21, 5.59, 21.14], [-8.01, 5.32, 20.79], [-5.97, 3.84, 20.42], [-6.12, 6.36, 19.45], [-4.72, 1.84, 19.45], [-8.89, 4.98, 31.42], [-10.96, 6.5, 31.44], [-12.26, 7.73, 31.14], [-10.71, 4.71, 31.14], [-12.47, 4.45, 30.62], [-8.8, 7.45, 30.6], [-10.23, 5.38, 29.4], [-12.32, 6.9, 29.41], [-10.03, 7.8, 28.34], [-13.68, 4.85, 28.36], [-10.25, 4.56, 27.76], [-11.82, 7.55, 27.76], [-8.89, 5.78, 27.21], [-11.53, 5.78, 27.18], [-11.32, 8.22, 26.12], [-10.3, 3.72, 26.11], [-12.75, 6.17, 25.01], [-10.11, 6.17, 25.04], [-11.4, 7.39, 24.47], [-9.83, 4.41, 24.5], [-11.61, 4.13, 23.91], [1.45, 4.14, 23.93], [-9.29, 5.13, 22.92], [-11.58, 6.5, 22.86], [-9.23, 7.32, 21.76], [-13.03, 4.47, 21.84], [-9.43, 4.16, 21.41], [-10.99, 7.1, 21.26], [-12.82, 6.03, 19.52], [-10.88, 5.28, 20.91], [-9.5, 6.36, 19.3], [-9.46, 3.64, 19.7], [0.54, 2.01, 31.42], [-1.53, 3.53, 31.44], [-2.83, 4.76, 31.14], [-1.28, 1.74, 31.14], [-3.04, 1.47, 30.62], [0.63, 4.48, 30.6], [-0.8, 2.41, 29.4], [-2.89, 3.93, 29.41], [-0.6, 4.83, 28.34], [-4.25, 1.88, 28.36], [-0.82, 1.59, 27.76], [-2.39, 4.58, 27.76], [0.54, 2.81, 27.21], [-2.1, 2.81, 27.18], [-1.89, 5.25, 26.12], [-0.87, 0.75, 26.11], [-3.32, 3.2, 25.01], [-0.68, 3.2, 25.04], [-1.95, 4.4, 24.41], [-0.39, 1.47, 24.4], [-2.2, 1.22, 23.91], [-3.24, 5.6, 23.85], [0.08, 2.16, 22.79], [-1.99, 3.57, 22.68], [0.28, 4.8, 21.82], [-3.43, 1.39, 21.61], [-0.04, 0.43, 20.32], [-1.34, 4.14, 20.99], [-3.05, 3.62, 20.31], [-1.39, 1.68, 19.58], [0.08, 3.64, 19.88], [-11.23, 8.04, 19.74]], "relaxed_positions_A": [[-11.0, 6.99, 6.96], [-9.43, 5.09, 7.05], [-9.43, 7.56, 7.42], [-11.0, 4.27, 8.89], [-11.0, 6.76, 9.31], [-9.43, 4.8, 9.59], [-9.43, 5.89, 11.05], [-11.0, 3.94, 11.4], [-11.0, 6.43, 11.76], [-11.0, 7.54, 13.2], [-9.43, 5.59, 13.56], [-11.0, 3.64, 13.9], [-11.0, 4.74, 15.31], [-11.01, 7.25, 15.68], [-9.42, 5.29, 16.01], [-9.43, 6.45, 17.34], [-11.02, 4.49, 17.89], [-11.02, 6.97, 18.07], [-7.86, 6.99, 6.96], [-6.29, 5.09, 7.05], [-7.85, 3.1, 7.42], [-7.86, 4.27, 8.89], [-7.86, 6.76, 9.31], [-6.29, 4.8, 9.59], [-6.29, 5.89, 11.05], [-7.86, 3.94, 11.4], [-7.86, 6.43, 11.76], [-9.43, 3.08, 13.2], [-6.28, 5.6, 13.57], [-7.85, 3.64, 13.91], [-7.85, 4.75, 15.34], [-7.84, 7.26, 15.69], [-6.26, 5.29, 16.06], [-6.27, 6.44, 17.43], [-7.82, 4.5, 17.97], [-7.83, 6.98, 18.07], [-6.28, 2.53, 6.96], [-3.14, 5.09, 7.05], [-4.71, 3.1, 7.42], [-4.71, 4.27, 8.89], [-6.29, 2.3, 9.31], [-3.14, 4.8, 9.59], [-3.14, 5.89, 11.05], [-4.72, 3.94, 11.4], [-4.71, 6.43, 11.76], [-6.29, 3.08, 13.2], [-3.14, 5.59, 13.58], [-4.71, 3.64, 13.92], [-4.7, 4.75, 15.35], [-6.27, 2.81, 15.73], [-3.13, 5.28, 16.07], [-4.7, 1.96, 17.45], [-4.68, 4.48, 17.98], [-6.24, 2.51, 18.14], [0.0, 2.53, 6.96], [-12.57, 5.09, 7.05], [-12.57, 7.56, 7.42], [-12.57, 8.73, 8.89], [0.0, 2.3, 9.31], [-12.57, 4.8, 9.59], [-12.57, 5.89, 11.05], [-12.57, 8.4, 11.4], [0.0, 1.98, 11.76], [0.0, 3.08, 13.2], [-12.58, 5.6, 13.56], [-12.58, 8.1, 13.91], [-0.01, 0.28, 15.33], [-0.02, 2.79, 15.73], [-12.58, 5.28, 16.02], [-12.58, 6.4, 17.44], [1.53, 4.48, 17.82], [-0.01, 2.49, 18.16], [-3.14, 2.53, 6.96], [-1.57, 0.63, 7.05], [-1.57, 3.1, 7.42], [-1.57, 4.27, 8.89], [-3.14, 2.3, 9.31], [-0.0, 4.8, 9.59], [-1.57, 1.43, 11.05], [-1.57, 3.94, 11.4], [-3.14, 1.98, 11.76], [-3.14, 3.08, 13.2], [-1.58, 1.14, 13.58], [-1.57, 3.64, 13.92], [-1.57, 4.75, 15.35], [-3.14, 2.8, 15.75], [-1.59, 0.83, 16.07], [-1.59, 1.96, 17.5], [-1.58, 4.47, 18.01], [-3.12, 2.5, 18.25], [-4.19, 3.52, 31.47], [-6.26, 5.03, 31.49], [-7.56, 6.26, 31.19], [-6.01, 3.25, 31.2], [-7.77, 2.98, 30.68], [-4.11, 5.98, 30.66], [-5.53, 3.92, 29.45], [-7.62, 5.43, 29.46], [-5.34, 6.33, 28.39], [-8.98, 3.38, 28.41], [-5.56, 3.09, 27.81], [-7.12, 6.08, 27.82], [-4.2, 4.32, 27.26], [-6.83, 4.31, 27.24], [-6.62, 6.75, 26.17], [-5.6, 2.25, 26.17], [-8.05, 4.71, 25.07], [-5.42, 4.71, 25.09], [-6.67, 5.92, 24.51], [-5.1, 2.94, 24.48], [-6.87, 2.67, 23.96], [-7.95, 7.14, 23.95], [-4.58, 3.55, 22.77], [-6.66, 4.99, 22.89], [-4.44, 5.93, 21.68], [-8.13, 2.93, 21.84], [-4.64, 2.71, 21.13], [-6.21, 5.62, 21.19], [-8.0, 5.33, 20.84], [-5.96, 3.88, 20.47], [-6.06, 6.35, 19.51], [-4.74, 1.88, 19.49], [-8.91, 5.0, 31.47], [-10.98, 6.52, 31.49], [-12.28, 7.75, 31.19], [-10.72, 4.73, 31.2], [-12.49, 4.46, 30.68], [-8.82, 7.47, 30.66], [-10.25, 5.4, 29.45], [-12.34, 6.92, 29.46], [-10.05, 7.82, 28.39], [-13.7, 4.87, 28.41], [-10.27, 4.58, 27.81], [-11.84, 7.57, 27.82], [-8.91, 5.8, 27.26], [-11.54, 5.8, 27.24], [-11.34, 8.24, 26.17], [-10.32, 3.74, 26.17], [-12.77, 6.19, 25.07], [-10.13, 6.19, 25.09], [-11.42, 7.41, 24.53], [-9.85, 4.43, 24.55], [-11.63, 4.16, 23.96], [1.44, 4.17, 23.97], [-9.31, 5.16, 22.97], [-11.62, 6.51, 22.93], [-9.25, 7.36, 21.77], [-13.03, 4.54, 21.87], [-9.44, 4.21, 21.45], [-11.04, 7.19, 21.4], [-12.87, 5.98, 19.57], [-10.85, 5.38, 20.94], [-9.46, 6.31, 19.3], [-9.49, 3.62, 19.76], [0.52, 2.03, 31.47], [-1.55, 3.55, 31.49], [-2.85, 4.78, 31.19], [-1.29, 1.76, 31.2], [-3.06, 1.49, 30.68], [0.61, 4.5, 30.66], [-0.82, 2.43, 29.45], [-2.91, 3.95, 29.46], [-0.62, 4.85, 28.39], [-4.27, 1.89, 28.41], [-0.84, 1.6, 27.81], [-2.41, 4.59, 27.82], [0.52, 2.83, 27.26], [-2.11, 2.83, 27.24], [-1.91, 5.27, 26.17], [-0.89, 0.76, 26.17], [-3.34, 3.22, 25.07], [-0.7, 3.22, 25.09], [-1.96, 4.41, 24.45], [-0.41, 1.49, 24.47], [-2.21, 1.23, 23.95], [-3.25, 5.62, 23.91], [0.06, 2.19, 22.85], [-2.01, 3.57, 22.72], [0.26, 4.8, 21.86], [-3.45, 1.4, 21.67], [-0.07, 0.4, 20.34], [-1.37, 4.15, 21.03], [-3.05, 3.62, 20.35], [-1.39, 1.66, 19.61], [0.06, 3.62, 19.91], [-11.21, 7.99, 19.79]], "largest_force_eV_per_A": 0.025}, "notes_on_the_results": {"warnings": ["The joined cell has rearranged, moving an atom of Ni in Ni₃C by 2.0 Å, and another search could end elsewhere.", "The crystals have begun to react or mix, and the values include that. These atoms have lost at least half of their shortest bonds to their own crystal, and are bonded to the other: 3 Ni of Ni₃C (from C to B)."]}, "run_times": ["structure search with the learned potential PET-MAD and D3 (186 atoms): 277 s on 16 vCPUs (Intel Xeon).", "r²SCAN+rVV10 relaxation of a slab in our DFT code, 5 runs (90 to 186 atoms): 76 to 1,634 s each on 16 vCPUs (AMD EPYC).", "r²SCAN+rVV10 single point of a slab in our DFT code, 5 runs (90 to 186 atoms): 41 to 513 s each on 16 vCPUs (AMD EPYC)."]}